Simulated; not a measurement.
{"formula": "Na5H7S4O18", "space_group": "P-1", "property": "relaxed structure and formation energy", "method": {"name": "r²SCAN", "program": "dft", "known_error": "On oxides and halides in our tests, it missed measured formation enthalpies by 0.07 eV per atom and volumes by 1% on average. Its competing phases and elements may have used any of our builds. Put on one zero, their energies agreed within 0.13 meV per atom in nine of ten, but about one magnetic run in fifty ended in another state."}, "notes": ["A learned potential took the relaxation's first steps, and DFT finished it. No distortion of lower symmetry was looked for, except any that an order of spins or orbitals brings, so the crystal may be unstable against one.", "The hull is built from a list of measured and predicted phases of these elements, in the same method. Most of those were relaxed by a learned potential and then loosely by DFT, which in a few left the potential's cell as it was.", "The formation energy leaves out zero-point energy, which matters with so much hydrogen.", "A label such as Na1 counts that element's sites, in the structure's order.", "The formation energy is relative to bcc Na, H₂ molecules, orthorhombic S₈ and O₂ molecules.", "Our list of phases has no other structure of this formula, so none was compared.", "The gap in r²SCAN is typically 20 to 30% too narrow, by our tests."], "structure": {"cell": {"a": 5.763, "b": 7.045, "c": 9.62, "alpha": 102.63, "beta": 98.74, "gamma": 99.98}, "sites": [["Na", "1a", 0, 0, 0], ["Na", "2i", 0.137, 0.1787, 0.3944], ["Na", "2i", 0.3591, 0.2537, 0.8063], ["H", "1f", 0.5, 0, 0.5], ["H", "2i", 0.0398, 0.6652, 0.0861], ["H", "2i", 0.1533, 0.3977, 0.0582], ["H", "2i", 0.2838, 0.5654, 0.6211], ["S", "2i", 0.2529, 0.6961, 0.3761], ["S", "2i", 0.404, 0.789, 0.8243], ["O", "2i", 0.0737, 0.8182, 0.4007], ["O", "2i", 0.1039, 0.3043, 0.9635], ["O", "2i", 0.2299, 0.5331, 0.4489], ["O", "2i", 0.2247, 0.9007, 0.7793], ["O", "2i", 0.2502, 0.6188, 0.2213], ["O", "2i", 0.3107, 0.568, 0.7272], ["O", "2i", 0.3612, 0.1359, 0.2059], ["O", "2i", 0.4093, 0.7663, 0.9702], ["O", "2i", 0.4968, 0.1683, 0.5594]], "relaxed_in": "r²SCAN", "before_relaxation": {"source": "a guess, made by putting other elements into another crystal's structure, and relaxing or resizing it with learned potentials", "space_group": "P-1", "cell": {"a": 5.835, "b": 7.066, "c": 9.638, "alpha": 102.29, "beta": 99.36, "gamma": 100.4}, "sites": [["Na", "1a", 0, 0, 0], ["Na", "2i", 0.1346, 0.1778, 0.394], ["Na", "2i", 0.3629, 0.2561, 0.8081], ["H", "1f", 0.5, 0, 0.5], ["H", "2i", 0.0416, 0.6695, 0.0941], ["H", "2i", 0.1461, 0.3969, 0.053], ["H", "2i", 0.2897, 0.5669, 0.6193], ["S", "2i", 0.2523, 0.6956, 0.3758], ["S", "2i", 0.4101, 0.7906, 0.8224], ["O", "2i", 0.0746, 0.8156, 0.3987], ["O", "2i", 0.0998, 0.3016, 0.9594], ["O", "2i", 0.2294, 0.5325, 0.4485], ["O", "2i", 0.2329, 0.9005, 0.7746], ["O", "2i", 0.2488, 0.6183, 0.2213], ["O", "2i", 0.3191, 0.5699, 0.7258], ["O", "2i", 0.356, 0.132, 0.205], ["O", "2i", 0.4138, 0.7678, 0.9682], ["O", "2i", 0.4993, 0.1682, 0.5587]]}}, "values": {"formation_energy_eV_per_atom": -1.587, "energy_above_hull_meV_per_atom": 4, "cohesive_energy_eV_per_atom": 4.08, "band_gap_eV": 6.19, "gap_is_direct": true, "least_direct_gap_eV": 6.19, "density_g_per_cm3": 2.43, "volume_Å3_per_atom": 10.82, "magnetic_order": "none", "dimensions_of_bonding": 3, "is_polar": false, "nearest_neighbours_Å": {"H–O": 0.97, "S–O": 1.44, "Na–O": 2.24}, "neighbours": {"Na1": "6 O (2 at 2.24, 2 at 2.53 and 2 at 2.68 Å, the nearest two 180° apart) [NaO₆ octahedron, uneven bonds, angles 81 to 99°; 2 more O at 3.11 Å]", "Na2": "6 O at 2.36 to 2.52 Å [NaO₆ octahedron, angles 77 to 102°]", "Na3": "7 O at 2.28 to 2.84 Å [1 more O at 3.41 Å]", "H1": "2 O at 1.20 Å (180° apart)", "H2 and H3": "1 O at 0.97 Å, facing 1 O at 1.76 to 1.89 Å (O–H···O 162 to 169°)", "H4": "1 O at 1.00 Å, facing 1 O at 1.60 Å (O–H···O 173°)", "S1 and S2": "4 O at 1.44 to 1.58 Å", "O1": "1 S at 1.47 Å and 3 Na (1 at 2.47, 1 at 2.52 and 1 at 2.84 Å)", "O2": "2 H at 0.97 Å (108° apart) and 2 Na at 2.24 and 2.28 Å (Na–O–Na 102°)", "O3, O5 and O8": "1 S at 1.44 to 1.47 Å and 1 Na at 2.35 to 2.40 Å", "O4": "1 S at 1.47 Å and 3 Na (1 at 2.36, 1 at 2.42 and 1 at 2.68 Å)", "O6": "1 H at 1.00 Å, 1 S at 1.58 Å and 1 Na at 2.54 Å", "O7": "1 S at 1.46 Å and 2 Na at 2.38 and 2.53 Å", "O9": "1 H at 1.20 Å, 1 S at 1.54 Å and 2 Na at 2.43 and 2.60 Å"}, "shortest_distances_of_other_pairs_Å": {"Na–S": 3.06, "Na–Na": 3.51}, "lowest_mixture_of_other_formulas": [{"formula": "NaHSO4·H2O", "space_group": "Cc", "share_of_atoms": 0.588, "formation_energy_eV_per_atom": -1.448, "structure_is_from": "the Materials Project"}, {"formula": "Na3(HSO4)(SO4)", "space_group": "P2_1/c", "share_of_atoms": 0.412, "formation_energy_eV_per_atom": -1.796, "structure_is_from": "the Materials Project"}], "energy_above_that_mixture_meV_per_atom": 4}, "notes_on_the_results": {"notes": ["Through its 6 O, Na1 shares edges with 4 Na, and corners with 4 S. Through its 6 O, Na2 shares edges with 4 Na, and corners with 6 S. Through its 7 O, Na3 shares edges with 3 Na and 1 S, and corners with 4 S. Through its 4 O, S1 shares an edge with 1 Na, and corners with 5 Na. Through its 4 O, S2 shares corners with 7 Na.", "The relaxed crystal is itself among the listed phases, one built by analogy with a form of Na₅H₇Se₄O₁₈.", "No moments survive from a start with parallel spins.", "The band gap is direct, at Γ. The valence bands are as high at the zone-boundary point k = (0, 0, 0.5), to within 0.01 eV. Here k is in the reciprocal axes of the conventional cell."]}, "run_times": {"relaxation_and_ground_state": ["The learned potential PET-MAD, first guess at the structure, which DFT may not use (34 atoms): 21 s on 4 vCPUs (AMD EPYC).", "r²SCAN single point, 2 runs (34 atoms): 8 s (30 k-points, spin-polarised) and 32 s (120 k-points) on 16 vCPUs.", "r²SCAN relaxation (34 atoms, 30 k-points, 9 steps): 24 s on 16 vCPUs (Intel Xeon).", "r²SCAN single point with band energies, 2 runs (34 atoms, 30 k-points): 6 s (bands at 15 k-points) and 23 s (bands at 112 k-points) on 16 vCPUs (Intel Xeon).", "Together these used 26 vCPU-minutes."]}}